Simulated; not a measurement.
{"formula": "Ni2CuAgN", "space_group": "P4/mmm", "property": "magnetic ground state among collinear orders", "method": {"name": "r²SCAN", "program": "dft", "known_error": "On metals of V to Ni other than oxides and halides in our tests, it told rightly whether a magnet has a net moment or is an antiferromagnet in 82 of 96, made strong magnets' net moments 14% too large on average, and gave moments to 13 of 22 that have no magnetic order. Its competing phases and elements may have used any of our builds. Put on one zero, their energies agreed within 0.13 meV per atom in nine of ten, but about one magnetic run in fifty ended in another state."}, "notes": ["The moments are spins alone, and a site's is that within a sphere whose radius is about 0.4 of its atom's shortest bond.", "Moments that are too large can reverse the polarisation's sign, as they do in iron.", "In our tests r²SCAN made most magnetic metals' net moments too large, a few by over half. A weak moment can be several times too large, and even a large one may not be real."], "caution": "Some of these results are doubtful; see the notes after them.", "structure": {"cell": {"a": 3.758, "c": 3.947}, "sites": [["Ni", "2e", 0, 0.5, 0.5], ["Cu", "1a", 0, 0, 0], ["Ag", "1c", 0.5, 0.5, 0], ["N", "1b", 0, 0, 0.5]], "relaxed_in": "r²SCAN", "starting_structure": "a calculated one from the Alexandria database"}, "values": {"magnetic_order": "ferromagnetic", "kind_of_order_is_decided_in_this_method": false, "net_moment_μB_per_formula_unit": 0.25, "magnetisation_T": 0.052, "site_moments_μB": {"Ni": 0.12}, "spin_polarisation_at_fermi_level_percent": -23, "list_of_orders": [{"order": "parallel spins", "energy_meV_per_magnetic_atom": 0}, {"order": "no moments", "energy_meV_per_magnetic_atom": 0.5}]}, "ground_state": {"method": "r²SCAN", "program": "dft", "energy_above_hull_meV_per_atom": 43}, "notes_on_the_results": {"notes": ["By their coarse meshes of k-points, the list's energies can be several meV off.", "The polarisation is averaged over about 0.1 eV, and is negative since it favours the minority spin.", "The magnetic order is undecided, since the lowest states are too close to rank with confidence. The values are for one of them. The pairs that N bridges at over 140° are Ni–N–Ni at 3.76 Å (180°). DFT often gives a metal weak moments that the real one lacks, so this one's may not be real.", "This is the lowest state found from seven collinear starts. The list's distances and energies, per Ni, are from rougher runs with fewer k-points, on the structure relaxed from parallel spins. With the full k-points, and relaxed only where that promised a gain, the best other state lies 1.2 meV per Ni higher."]}}